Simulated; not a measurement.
{"formula": "Tb2Fe17N3", "space_group": "R-3m", "property": "Bader charges", "method": {"name": "r²SCAN, with Bader's analysis of the density", "program": "our DFT code", "known_error": "In our tests on ten compounds of lanthanides with 4f in the core, our DFT code's charge on the lanthanide was 0.03 to 0.08 e higher than VASP's, and no other element's differed by more."}, "notes": ["Sites are numbered by element in the order of the structure's list, and are given only where an element's atoms differ by 0.05 e or more.", "A Bader charge is not an oxidation state: in a salt it's usually smaller, and in an alloy it also counts how the atoms share the space.", "Our own script averages the atoms' charges, and gives any maximum of the density on a bond between two like atoms of a non-metal or metalloid to those atoms.", "Electrons between the atoms, as in an electride, count as an atom's unless the density has a maximum there.", "The remaining notes are on the crystal's structure and ground state.", "Tb is calculated as trivalent, with its 4f electrons held in the core, so their moment and levels are left out. Its PAW file is pslibrary's, regenerated with an added f projector that was set by agreement with VASP.", "r²SCAN can give a metal moments that are too large, or that the real one lacks, and can choose the wrong order.", "r²SCAN puts the magnetic metals Cr, Fe and Co too low in energy beside many of their compounds, so this crystal's energy above the hull may be too high."], "structure": {"cell": {"a": 8.689, "c": 12.59}, "sites": [["Tb", "6c", 0, 0, 0.3409], ["Fe", "6c", 0, 0, 0.0959], ["Fe", "9d", 0.5, 0, 0.5], ["Fe", "18f", 0.2828, 0, 0], ["Fe", "18h", 0.1626, 0.8374, 0.18], ["N", "9e", 0.5, 0, 0]], "relaxed_in": "r²SCAN", "starting_structure": "a calculated one from the Materials Project"}, "values": {"mean_charges_e": {"Tb": 1.68, "Fe": 0.07, "N": -1.51}, "charges_of_unlike_sites_e": {"Fe1": 0.07, "Fe2": -0.13, "Fe3": 0.14, "Fe4": 0.1}, "mean_basin_volumes_Å3": {"Tb": 15.7, "Fe": 12.5, "N": 10.1}}, "ground_state": {"method": "r²SCAN", "program": "our DFT code", "energy_above_hull_meV_per_atom": 111, "magnetic_order_without_4f_moments": "ferromagnetic"}, "run_times": {"this_property": ["Our DFT code, r²SCAN single point with Bader charges (22 atoms, 400 k-points, spin-polarised): 84 s on 16 vCPUs (AMD EPYC)."]}}